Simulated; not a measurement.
{"formula": "Ba4InP4", "space_group": "P4_2/nmc", "property": "band gap", "method": {"name": "HSE06, without phonons or spin–orbit coupling", "program": "dft", "known_error": "In our tests HSE06 closed several narrow gaps, of up to 0.3 eV, and an optical one of 0.75 eV. A zero can also be false where the real crystal has a lower symmetry."}, "structure": {"origin_choice": 2, "cell": {"a": 9.297, "c": 6.829}, "sites": [["Ba", "8g", 0.25, 0.0202, 0.5662], ["In", "2a", 0.75, 0.25, 0.75], ["P", "8g", 0.25, 0.5188, 0.0418]], "relaxed_in": "r²SCAN+rVV10", "starting_structure": "a guess, made by putting other elements into a known structure and scaling its cell"}, "values": {"band_gap_eV": 0.0, "band_gap_with_spin_orbit_eV": null}, "ground_state": {"method": "r²SCAN+rVV10", "program": "dft", "energy_above_hull_meV_per_atom": 117, "band_gap_eV": 0.0, "magnetic_order": "none"}, "notes_on_the_results": {"notes": ["HSE06 with spin–orbit coupling wasn't run, since so plain a metal would have no gap with it either."]}, "run_times": {"this_property": ["HSE06 single point with band energies (18 atoms, 36 k-points, bands at 7 k-points): 3.4 min on 32 vCPUs (AMD EPYC)."]}}